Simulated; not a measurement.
{"material": "Au(001) on NiSi(011) (MnP structure)", "family": "metal films on silicides and a germanide", "design": {"metal": "Au(001)", "substrate": "NiSi(011)"}, "interface": "Au(001) on NiSi(011) (MnP structure)", "metal_structure": "fcc", "model": "A clean film on a clean face, at 0 K. It is strained to a common cell with at least six of its atoms to a layer, and never to a smaller one or a multiple of that, even where the two lattices match, so it usually meets the face at many different sites. The work of adhesion is the work to part them, or twice the metal's surface energy if that is less. The contact angle follows from it by the Young–Dupré equation.", "method": "r²SCAN+rVV10 with PAW at 450 eV, in the DFT code. The learned potential PET-MAD searched for the face's reconstruction and the film's placing, and DFT relaxed the lowest that it found, with the ceramic's lower half held and the film's outer layers rigid. There is no dipole correction. Each material's crystal and surface energy, and an insulator's band edges, were calculated once beforehand, and aren't among this design's timed runs.", "check_against_measurements": {"summary": "No measurement of wetting was found for these crystals, so the values are unchecked. On insulating oxides and halides, the same method's changes were 0.73 J/m² off, against 0.84 for predicting none.", "properties": {}}, "work_of_adhesion_J_per_m2": 2.59, "work_to_part_J_per_m2": 2.59, "work_to_part_before_sides_relax_J_per_m2": 2.83, "work_to_part_by_PET_MAD_J_per_m2": 2.14, "given_back_as_sides_relax_J_per_m2": {"film": 0.2, "ceramic": 0.03}, "contact_angle_degrees": 30, "metal_surface_energy_J_per_m2": 1.39, "ceramic_surface_energy_mean_of_both_faces_J_per_m2": 1.97, "first_layer_above_highest_ceramic_atom_angstrom": 1.74, "first_layer_to_nearest_ceramic_atom": {"Au–Si": {"least_angstrom": 2.34, "mean_angstrom": 2.48, "film_atoms": 12, "film_atoms_near_the_least": 11, "near_means_within_angstrom": 0.35}, "Au–Ni": {"least_angstrom": 2.64, "mean_angstrom": 2.89, "film_atoms": 12, "film_atoms_near_the_least": 9, "near_means_within_angstrom": 0.35}}, "in_the_top_angstrom_of_a_cell_of_the_bare_face": "2 Si and 4 Ni", "area_angstrom2": 99.2, "film_principal_strains": [0.0347, -0.0497], "angle_as_laid_between_film_shortest_in_plane_bond_and_face_shortest_repeat_degrees": 22.9, "k_mesh": [4, 2, 1], "crystals": ["NiSi is indexed in Pnma, with a = 5.106 Å, b = 3.337 Å, c = 5.549 Å, as DFT relaxed it. It started from the Crystallography Open Database's entry 2300558, which PET-MAD relaxed first."], "structure_relaxed_by_PET_MAD": {"cell_angstrom": [[0.0, 6.475, 0.0], [-15.319, 0.0, 0.0], [0.0, 0.0, 26.627]], "elements": ["Si", "Si", "Si", "Si", "Si", "Si", "Ni", "Ni", "Ni", "Ni", "Ni", "Ni", "Ni", "Ni", "Ni", "Ni", "Ni", "Ni", "Si", "Si", "Si", "Si", "Si", "Si", "Si", "Si", "Si", "Si", "Si", "Si", "Ni", "Ni", "Ni", "Ni", "Ni", "Ni", "Ni", "Ni", "Ni", "Ni", "Ni", "Ni", "Si", "Si", "Si", "Si", "Si", "Si", "Si", "Si", "Si", "Si", "Si", "Si", "Ni", "Ni", "Ni", "Ni", "Ni", "Ni", "Ni", "Ni", "Ni", "Ni", "Ni", "Ni", "Si", "Si", "Si", "Si", "Si", "Si", "Au", "Au", "Au", "Au", "Au", "Au", "Au", "Au", "Au", "Au", "Au", "Au", "Au", "Au", "Au", "Au", "Au", "Au", "Au", "Au", "Au", "Au", "Au", "Au", "Au", "Au", "Au", "Au", "Au", "Au", "Au", "Au", "Au", "Au", "Au", "Au", "Au", "Au", "Au", "Au", "Au", "Au", "Au", "Au", "Au", "Au", "Au", "Au"], "positions_angstrom": [[-6.788, 2.811, 5.5], [-1.682, 2.811, 5.5], [-11.895, 2.811, 5.5], [-5.974, 6.049, 5.501], [-0.868, 6.049, 5.501], [-11.08, 6.049, 5.501], [-10.21, 1.52, 6.281], [-5.103, 1.52, 6.281], [-15.316, 1.52, 6.281], [-7.66, 4.756, 6.278], [-2.553, 4.756, 6.278], [-12.766, 4.756, 6.278], [-5.17, 4.122, 6.485], [-0.064, 4.122, 6.485], [-10.277, 4.122, 6.485], [-7.593, 0.884, 6.486], [-2.487, 0.884, 6.486], [-12.7, 0.884, 6.486], [-9.283, 6.051, 7.211], [-4.177, 6.051, 7.211], [-14.39, 6.051, 7.211], [-8.586, 2.815, 7.211], [-3.479, 2.815, 7.211], [-13.692, 2.815, 7.211], [-6.713, 4.282, 8.248], [-1.606, 4.282, 8.248], [-11.819, 4.282, 8.248], [-6.053, 1.044, 8.248], [-0.946, 1.044, 8.248], [-11.159, 1.044, 8.248], [-10.172, 2.973, 8.989], [-5.066, 2.973, 8.989], [-15.279, 2.973, 8.989], [-7.7, 6.211, 8.989], [-2.594, 6.211, 8.989], [-12.807, 6.211, 8.989], [-5.142, 5.659, 9.33], [-0.022, 5.647, 9.326], [-10.252, 5.661, 9.324], [-7.624, 2.417, 9.332], [-2.518, 2.426, 9.343], [-12.735, 2.413, 9.321], [-9.264, 1.091, 10.113], [-4.162, 1.101, 10.125], [-14.368, 1.092, 10.127], [-8.616, 4.338, 10.09], [-3.513, 4.341, 10.108], [-13.701, 4.327, 10.135], [-6.039, 2.658, 11.126], [-0.895, 2.658, 11.104], [-11.139, 2.67, 11.078], [-6.737, 5.9, 11.101], [-1.6, 5.906, 11.084], [-11.856, 5.901, 11.111], [-10.146, 4.608, 11.861], [-5.048, 4.608, 11.881], [-15.255, 4.614, 11.878], [-7.726, 1.342, 11.887], [-2.597, 1.37, 11.855], [-12.825, 1.382, 11.878], [-7.672, 3.968, 12.074], [-2.519, 3.958, 12.08], [-12.713, 3.967, 12.146], [-5.124, 0.74, 12.138], [-0.016, 0.752, 12.155], [-10.234, 0.712, 12.097], [-9.355, 2.654, 12.843], [-4.222, 2.706, 12.876], [-14.458, 2.743, 12.933], [-8.5, 5.903, 12.96], [-3.372, 5.936, 12.831], [-13.647, 5.939, 12.898], [-11.534, 8.764, 14.13], [-10.332, 6.172, 14.666], [-9.004, 10.078, 14.995], [-14.149, 7.648, 14.79], [-12.734, 11.341, 14.833], [-17.947, 9.468, 14.742], [-16.818, 6.783, 14.359], [-15.495, 10.633, 14.663], [-20.612, 8.481, 14.889], [-19.335, 5.718, 15.09], [-23.082, 7.408, 14.755], [-21.795, 11.229, 14.294], [-10.956, 10.788, 16.963], [-9.706, 8.102, 16.942], [-8.4, 5.46, 16.977], [-13.462, 9.609, 16.926], [-12.197, 7.003, 16.828], [-17.27, 11.345, 16.908], [-16.023, 8.628, 16.836], [-14.743, 5.9, 16.944], [-19.887, 10.272, 17.017], [-18.56, 7.612, 16.997], [-22.448, 9.222, 16.967], [-21.201, 6.516, 16.968], [-11.569, 8.919, 19.077], [-10.292, 6.221, 19.077], [-9.015, 9.998, 19.077], [-14.122, 7.84, 19.077], [-12.845, 11.617, 19.077], [-17.952, 9.459, 19.077], [-16.675, 6.761, 19.077], [-15.398, 10.538, 19.077], [-20.505, 8.38, 19.077], [-19.228, 5.682, 19.077], [-23.058, 7.3, 19.077], [-21.781, 11.077, 19.077], [-10.93, 10.808, 21.127], [-9.654, 8.11, 21.127], [-8.377, 5.412, 21.127], [-13.484, 9.728, 21.127], [-12.207, 7.031, 21.127], [-17.313, 11.347, 21.127], [-16.037, 8.649, 21.127], [-14.76, 5.952, 21.127], [-19.866, 10.268, 21.127], [-18.59, 7.57, 21.127], [-22.42, 9.189, 21.127], [-21.143, 6.491, 21.127]]}, "structure_relaxed_by_DFT": {"cell_angstrom": [[0.0, 6.475, 0.0], [-15.319, 0.0, 0.0], [0.0, 0.0, 26.627]], "elements": ["Si", "Si", "Si", "Si", "Si", "Si", "Ni", "Ni", "Ni", "Ni", "Ni", "Ni", "Ni", "Ni", "Ni", "Ni", "Ni", "Ni", "Si", "Si", "Si", "Si", "Si", "Si", "Si", "Si", "Si", "Si", "Si", "Si", "Ni", "Ni", "Ni", "Ni", "Ni", "Ni", "Ni", "Ni", "Ni", "Ni", "Ni", "Ni", "Si", "Si", "Si", "Si", "Si", "Si", "Si", "Si", "Si", "Si", "Si", "Si", "Ni", "Ni", "Ni", "Ni", "Ni", "Ni", "Ni", "Ni", "Ni", "Ni", "Ni", "Ni", "Si", "Si", "Si", "Si", "Si", "Si", "Au", "Au", "Au", "Au", "Au", "Au", "Au", "Au", "Au", "Au", "Au", "Au", "Au", "Au", "Au", "Au", "Au", "Au", "Au", "Au", "Au", "Au", "Au", "Au", "Au", "Au", "Au", "Au", "Au", "Au", "Au", "Au", "Au", "Au", "Au", "Au", "Au", "Au", "Au", "Au", "Au", "Au", "Au", "Au", "Au", "Au", "Au", "Au"], "positions_angstrom": [[-6.788, 2.811, 5.5], [-1.682, 2.811, 5.5], [-11.895, 2.811, 5.5], [-5.974, 6.049, 5.501], [-0.868, 6.049, 5.501], [-11.08, 6.049, 5.501], [-10.21, 1.52, 6.281], [-5.103, 1.52, 6.281], [-15.316, 1.52, 6.281], [-7.66, 4.756, 6.278], [-2.553, 4.756, 6.278], [-12.766, 4.756, 6.278], [-5.17, 4.122, 6.485], [-0.064, 4.122, 6.485], [-10.277, 4.122, 6.485], [-7.593, 0.884, 6.486], [-2.487, 0.884, 6.486], [-12.7, 0.884, 6.486], [-9.283, 6.051, 7.211], [-4.177, 6.051, 7.211], [-14.39, 6.051, 7.211], [-8.586, 2.815, 7.211], [-3.479, 2.815, 7.211], [-13.692, 2.815, 7.211], [-6.713, 4.282, 8.248], [-1.606, 4.282, 8.248], [-11.819, 4.282, 8.248], [-6.053, 1.044, 8.248], [-0.946, 1.044, 8.248], [-11.159, 1.044, 8.248], [-10.172, 2.973, 8.989], [-5.066, 2.973, 8.989], [-15.279, 2.973, 8.989], [-7.7, 6.211, 8.989], [-2.594, 6.211, 8.989], [-12.807, 6.211, 8.989], [-5.141, 5.65, 9.324], [-0.023, 5.643, 9.312], [-10.255, 5.656, 9.316], [-7.623, 2.412, 9.323], [-2.515, 2.418, 9.327], [-12.734, 2.405, 9.318], [-9.26, 1.087, 10.099], [-4.16, 1.1, 10.102], [-14.36, 1.084, 10.135], [-8.621, 4.334, 10.087], [-3.512, 4.332, 10.104], [-13.701, 4.327, 10.11], [-6.032, 2.657, 11.111], [-0.892, 2.654, 11.09], [-11.142, 2.652, 11.081], [-6.737, 5.884, 11.095], [-1.595, 5.907, 11.07], [-11.863, 5.898, 11.109], [-10.152, 4.592, 11.852], [-5.047, 4.606, 11.893], [-15.256, 4.612, 11.848], [-7.714, 1.327, 11.878], [-2.593, 1.374, 11.827], [-12.822, 1.374, 11.914], [-7.662, 3.948, 12.066], [-2.506, 3.966, 12.07], [-12.715, 3.957, 12.112], [-5.124, 0.739, 12.098], [-0.03, 0.751, 12.158], [-10.234, 0.693, 12.072], [-9.364, 2.635, 12.799], [-4.215, 2.696, 12.836], [-14.467, 2.754, 12.904], [-8.489, 5.879, 12.918], [-3.354, 5.955, 12.793], [-13.658, 5.917, 12.873], [-11.523, 8.74, 14.189], [-10.334, 6.154, 14.601], [-9.042, 10.031, 14.949], [-14.153, 7.654, 14.732], [-12.725, 11.299, 14.78], [-17.937, 9.47, 14.689], [-16.842, 6.812, 14.42], [-15.513, 10.715, 14.586], [-20.626, 8.477, 14.829], [-19.382, 5.696, 15.007], [-23.062, 7.33, 14.733], [-21.829, 11.103, 14.347], [-10.958, 10.776, 16.877], [-9.71, 8.072, 16.844], [-8.401, 5.448, 16.864], [-13.472, 9.6, 16.833], [-12.207, 6.996, 16.707], [-17.286, 11.35, 16.814], [-16.03, 8.646, 16.722], [-14.749, 5.902, 16.847], [-19.89, 10.256, 16.912], [-18.556, 7.602, 16.878], [-22.456, 9.221, 16.871], [-21.2, 6.516, 16.889], [-11.572, 8.916, 18.927], [-10.296, 6.218, 18.927], [-9.019, 9.995, 18.927], [-14.125, 7.837, 18.927], [-12.849, 11.614, 18.927], [-17.955, 9.456, 18.927], [-16.678, 6.758, 18.927], [-15.402, 10.535, 18.927], [-20.508, 8.376, 18.927], [-19.232, 5.679, 18.927], [-23.062, 7.297, 18.927], [-21.785, 11.074, 18.927], [-10.934, 10.805, 20.977], [-9.657, 8.107, 20.977], [-8.38, 5.409, 20.977], [-13.487, 9.726, 20.977], [-12.21, 7.028, 20.977], [-17.317, 11.344, 20.977], [-16.04, 8.646, 20.977], [-14.764, 5.948, 20.977], [-19.87, 10.265, 20.977], [-18.593, 7.567, 20.977], [-22.423, 9.186, 20.977], [-21.147, 6.488, 20.977]]}, "run_times": ["search of a film's placings with PET-MAD (120 atoms): 98 s on 16 vCPUs (AMD EPYC).", "r²SCAN+rVV10 relaxation of a slab, 5 runs (48 to 120 atoms): 70 to 386 s each on 16 vCPUs (AMD EPYC, Intel Xeon)."]}